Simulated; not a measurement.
{"formula": "Sr6S5", "space_group": "C2/m", "property": "spin–orbit splittings at the band edges", "method": {"name": "r²SCAN with spin–orbit coupling", "program": "dft", "known_error": "In our tests on 11 semiconductors with no atom heavier than tellurium, r²SCAN's split-off energies were typically 5% under the measured ones (in Carrier and Wei, arXiv:cond-mat/0403409), while its gaps are usually too narrow, and its spin splittings have had only one test against measurement (Sakano et al., arXiv:1205.3005)."}, "notes": ["The bands, and so the gap, were made self-consistent with spin–orbit coupling, with no atom moved.", "The crystal has an inversion, which with time reversal keeps every level twofold, so no band's spins are split.", "Coordinates of k are in the reciprocal axes of the conventional cell."], "caution": "The crystal's structure or ground state is in some doubt; see the notes after the results.", "structure": {"cell": {"a": 7.37, "b": 12.763, "c": 7.371, "beta": 109.49}, "sites": [["Sr", "4i", 0.25, 0, 0.7506], ["Sr", "8j", 0.2502, 0.1667, 0.2505], ["S", "2a", 0, 0, 0], ["S", "4g", 0, 0.3325, 0], ["S", "4h", 0, 0.1665, 0.5]], "relaxed_in": "r²SCAN+rVV10", "starting_structure": "a calculated one from the Alexandria database"}, "values": {"r²SCAN_gap_without_the_coupling_eV": 0.36, "r²SCAN_gap_with_the_coupling_eV": 0.36, "valence_top_at": "near k = (0.49, 0.01, 0.19)", "conduction_bottom_at": "zone-boundary point k = (0.5, 0.5, −0.5)", "valence_spin_splitting_meV": 0, "valence_spin_splitting_coefficient_α_eV_Å": 0, "conduction_spin_splitting_meV": 0, "conduction_spin_splitting_coefficient_α_eV_Å": 0}, "ground_state": {"method": "r²SCAN+rVV10", "program": "dft", "energy_above_hull_meV_per_atom": 41, "magnetic_order": "none"}, "notes_on_the_results": {"notes": ["Without the coupling, neither edge is a threefold level that lies clear of the other bands, so no split-off energy is given.", "The remaining notes are on the crystal's structure and ground state.", "In r²SCAN+rVV10, a gap as narrow as this crystal's is often half the real one, or less."]}, "run_times": {"this_property": ["r²SCAN single point, 2 runs (11 atoms): 5 s (3×3×3 k-mesh) and 14 s (5×5×5 k-mesh) on 4 vCPUs (Intel Xeon).", "r²SCAN single point with band energies, 2 runs (11 atoms, 84 k-points): 8 s (bands at 53 k-points) and 22 s (bands at 131 k-points) on 16 vCPUs (Intel Xeon).", "r²SCAN single point with band energies (11 atoms, 84 k-points, bands at 10 k-points): 13 s on 4 vCPUs (Intel Xeon).", "r²SCAN+SOC single point with band energies (11 atoms, 60 k-points, with a search for the band edges): 3.6 min on 16 vCPUs (AMD EPYC).", "Together these used 68 vCPU-minutes."]}}